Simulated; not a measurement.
{"property": "XPS core-level shifts at a defect", "host": "β-Ga₂O₃", "formula": "Ga2O3", "space_group": "C2/m", "defect": "In on a site of Ga next to an interstitial Ga", "symbol": "In_Ga–Ga_i(+3)", "charge": 3, "series": ["Core-level shifts of In in β-Ga₂O₃", "Core-level shifts of the host's atoms around a guest on a site of Ga next to an interstitial Ga in β-Ga₂O₃"], "method": "Every value is calculated by DFT, and not measured, in the plane-wave PAW program VASP 6.6.1. The cell has 170 sites, on a lattice from r²SCAN in our DFT code, with one mean-value k-point, a cutoff of 410 eV, a finer grid for the density than usual and the PAW files Ga_d_GW, In_d and O. The start is the lowest state of this charge in an earlier search of many sites, shapes and spins, in r²SCAN and HSE06. Its relaxation is in the meta-GGA r²SCAN, as a closed shell. That state's bonds, charges and core levels are used to choose at most three atoms, within 5.5 Å of the defect. On that structure, r²SCAN, the screened hybrid HSE06 and the GGA PBEsol give each one's binding energy as the difference of two total energies (ΔSCF), without and with a whole core hole. Its electron leaves the cell, the valence electrons relax, and the atoms and the other core electrons are held. The hole has no spin, and there is no spin–orbit coupling. Such an energy holds a constant of the PAW file, so only its shift is given, from a reference in the same supercell. Our own code aligns each cell with the perfect one by its far atoms' core levels, and takes out the potential of a charged defect's images, as Kumagai and Oba's point charges (Phys. Rev. B 89, 195205) in the crystal's calculated static permittivity. Bader charges are from critic2, with the smooth valence density summed in the whole density's basins, so they can differ from all-electron ones. The warm-ups start from neutral atoms' density, which in a charged cell draws a harmless warning from VASP's mixer (BRMIX).", "definitions": "A positive shift is to a higher binding energy. It's that between two peaks of one sample, with one Fermi level, in the limit of few defects. A defect that moves the Fermi level also moves all the peaks together, which isn't counted. A charged defect's own potential is counted, with no screening by free carriers or by a nearby defect of the other sign. The initial-state part is from the Kohn–Sham core level in the ground state, and the screening part is the rest, which is negative where the electrons screen the hole better than at the reference. The final state is the one that an SCF with a closed shell reached, and there are no satellites, widths or intensities. Few atoms lie beside a dilute defect, so a shift doesn't show that its peak could be seen. A small v is a vacancy.", "lab_check": "This method missed its lab check, whose mark was a mean miss of 25%. On 36 shifts of a host's atom with one or two known bonds changed, r²SCAN's mean miss was 0.63 eV, or 56% of the measured shifts' mean size (59% in HSE06 and 52% in PBEsol). Of the 34 that were measured at 0.3 eV or more, it gave 33 the right sign and 1 almost no shift, but it gave the smaller shift of Si–H in silicon the wrong sign. All are lines of O, C, Si, Ge or As, so no metal's line was checked, and none was measured at a lone defect in a bulk crystal. They are of the same bond at a surface, at an interface or in a film, where its strain, screening and charge differ. Our shift was too large in 13 of the 14 where our defect was charged (mostly O–H), and too small in 15 of the 22 where it was neutral. On 6 shifts between two forms of a guest, mostly in heavily doped or implanted samples, r²SCAN's mean miss was 2.55 eV (89%), with every sign right. Most of that miss is from two shifts in SiO₂ between forms of opposite charge, which it made about 2.5 times too large.", "known_error": "In our tests in r²SCAN, a cell about twice as large moved 35 shifts at 16 charged defects by a mean 0.02 eV (1.5% of their mean size) and at most 0.08, and 12 shifts at 6 neutral ones by a mean 0.04 eV (6%) and at most 0.15, at a deep defect in silicon. A cutoff of 600 eV with harder PAW files for the light elements moved 20 shifts by a mean 0.01 eV (0.7%). Like atoms' core levels in the perfect cells differ by up to 0.04 eV, and mostly by under 0.01, so a shift of under 0.1 eV means little. Searching 61 defects again, with three times the random moves, found a lower state at 7 of their 183 stable charges (4%).", "lines": [{"line": "In 3d", "atom": "In2", "which": "the defect's own In", "neighbours_in_r²SCAN": "6 O at 2.08 to 2.22 Å", "Bader_charge_in_r²SCAN_e": 1.99, "against": "the line of In_Ga(0) in the same crystal", "shift_eV": {"r²SCAN": 1.18, "HSE06": 1.19, "PBEsol": 1.14}, "agreement_between_methods": "The three methods agree on the sign. They span 0.05 eV, or 4% of their mean size.", "parts_in_r²SCAN_eV": {"initial_state": 1.19, "screening": -0.01}, "alignment_and_images_included_in_r²SCAN_eV": 0.92, "reference_sites_in_r²SCAN": [{"neighbours": "6 O at 2.07 to 2.20 Å", "Bader_charge_e": 1.97}]}, {"line": "Ga 2p", "atom": "Ga3", "which": "part of the defect itself, on no site of Ga's own or sharing one", "neighbours_in_r²SCAN": "4 O at 1.75 to 1.90 Å", "Bader_charge_in_r²SCAN_e": 1.85, "against": "the mean line of Ga's sites in the perfect crystal", "shift_eV": {"r²SCAN": 1.77, "HSE06": 1.8, "PBEsol": 1.7}, "agreement_between_methods": "The three methods agree on the sign. They span 0.10 eV, or 6% of their mean size.", "parts_in_r²SCAN_eV": {"initial_state": 1.93, "screening": -0.16}, "alignment_and_images_included_in_r²SCAN_eV": 1.03, "reference_sites_in_r²SCAN": [{"share": 0.5, "neighbours": "4 O at 1.84 to 1.87 Å", "Bader_charge_e": 1.91, "shift_from_the_mean_eV": 0.04}, {"share": 0.5, "neighbours": "6 O at 1.94 to 2.08 Å", "Bader_charge_e": 2.0, "shift_from_the_mean_eV": -0.04}]}, {"line": "O 1s", "atom": "O15", "which": "the O whose bonds the defect changes most, or one of several such, which is on or near a site of its own, 2.2 Å from the nearest part of the defect", "neighbours_in_r²SCAN": "3 Ga at 1.90 to 2.06 Å and 1 In at 2.22 Å", "Bader_charge_in_r²SCAN_e": -1.29, "against": "the line of O on the same kind of site in the perfect crystal", "shift_eV": {"r²SCAN": 1.49, "HSE06": 1.53, "PBEsol": 1.43}, "shift_from_the_mean_line_of_all_its_sites_eV": {"r²SCAN": 1.59, "HSE06": 1.63, "PBEsol": 1.54}, "agreement_between_methods": "The three methods agree on the sign. They span 0.10 eV, or 7% of their mean size.", "parts_in_r²SCAN_eV": {"initial_state": 1.5, "screening": -0.01}, "alignment_and_images_included_in_r²SCAN_eV": 1.0, "reference_sites_in_r²SCAN": [{"is_this_atom's": true, "share": 0.33, "neighbours": "4 Ga at 1.87 to 2.08 Å", "Bader_charge_e": -1.31, "shift_from_the_mean_eV": 0.1}, {"share": 0.33, "neighbours": "3 Ga at 1.84 to 1.94 Å", "Bader_charge_e": -1.3, "shift_from_the_mean_eV": 0.12}, {"share": 0.33, "neighbours": "3 Ga at 1.84 to 1.94 Å", "Bader_charge_e": -1.3, "shift_from_the_mean_eV": -0.22}]}], "structure_in_r²SCAN": {"shape": "One Ga lies between the sites, with 6 O at 1.83 to 2.26 Å and 1 Ga at 2.54 Å. One In lies on a 6-fold site of Ga, with 6 O at 2.08 to 2.22 Å. One Ga lies between the sites, with 4 O at 1.75 to 1.90 Å. A 4-fold site of Ga is empty, 1.42 Å from the Ga, 4.50 Å from the In and 1.62 Å from the Ga. The empty site of Ga is of kind 1 of 2, which has 4 O at 1.84 to 1.87 Å in the perfect crystal. The site of Ga that holds In is of kind 2 of 2, which has 6 O at 1.94 to 2.07 Å in the perfect crystal.", "largest_force_eV_per_Å": 0.02, "triplet_above_the_closed_shell_at_this_structure_and_k_point_eV": 3.45, "nearest_and_most_shifted_atoms": {"columns": "atom, x, y and z (Å from the defect's middle), Bader charge (e), and initial-state shift (eV; Ga 2p, In 3d and O 1s) from its own site in the perfect crystal, or for one of the defect's own atoms from its reference", "rows": ["Ga1 1.744 -0.737 0.902 +1.95 +1.46", "In2 -2.245 2.301 0.271 +1.99 +1.19", "Ga3 -0.513 -0.817 -0.858 +1.85 +1.93", "O4 -0.156 -0.768 0.969 -1.32 +1.76", "O5 0.644 -0.751 -2.170 -1.26 +1.28", "O6 2.136 0.764 -0.076 -1.29 +0.83", "O7 2.114 -2.255 -0.067 -1.29 +0.79", "O8 -1.847 0.514 -0.937 -1.30 +2.07", "O9 -1.864 -2.150 -0.865 -1.29 +2.18", "O10 3.634 -0.743 1.672 -1.33 +1.11", "O11 -4.285 2.270 -0.122 -1.29 +0.72", "O12 -1.780 3.940 -0.920 -1.28 +0.73", "O13 -0.225 2.187 1.030 -1.30 +0.95", "O14 -2.364 3.885 1.750 -1.30 +0.73", "O15 -2.412 0.649 1.744 -1.29 +1.50", "O16 1.510 0.628 2.655 -1.31 +1.46", "Ga17 -2.720 -0.802 0.558 +1.93 +2.07", "O18 -2.425 -2.270 1.724 -1.29 +1.53"]}, "references": {"In_Ga(0)": "One In lies on a 6-fold site of Ga, with 6 O at 2.07 to 2.20 Å. The site of Ga that holds In is of kind 2 of 2, which has 6 O at 1.94 to 2.07 Å in the perfect crystal."}, "primitive_cell_Å": ["0.0000 3.0398 0.0000", "-1.3888 0.0000 5.6410", "6.1283 -1.5199 0.0022"], "supercell_matrix": [[-2, -2, -1], [-4, 1, 0], [1, -1, -2]], "nearest_image_Å": 12.6}, "run_times": ["r²SCAN relaxation in VASP, with core levels and a triplet's single point, 2 runs (170 to 171 atoms): 1,426 to 1,558 s each on 16 vCPUs (AMD EPYC, Intel Xeon).", "r²SCAN relaxation of the perfect cell in VASP, with core levels (170 atoms): 1,010 s on 16 vCPUs (AMD EPYC).", "r²SCAN single point in VASP, and its Bader charges in critic2, 3 runs (170 to 171 atoms): 614 to 680 s each on 16 vCPUs (AMD EPYC).", "r²SCAN single points without a core hole and with each, in VASP, from a semilocal warm-up, 4 runs (170 to 171 atoms): 1,236 to 2,180 s each on 16 vCPUs (AMD EPYC).", "HSE06 single point without a core hole, in VASP, from a semilocal warm-up, 3 runs (170 to 171 atoms): 2,408 to 2,979 s each on 16 vCPUs (AMD EPYC).", "HSE06 single point with a core hole, in VASP, from a semilocal warm-up, 9 runs (170 to 171 atoms): 2,048 to 2,972 s each on 16 vCPUs (AMD EPYC, Intel Xeon).", "PBEsol single points without a core hole and with each, in VASP, from a semilocal warm-up, 4 runs (170 to 171 atoms): 679 to 1,201 s each on 16 vCPUs (AMD EPYC).", "PBEsol single point without a core hole, in VASP, from a semilocal warm-up (170 atoms): 371 s on 16 vCPUs (AMD EPYC)."]}